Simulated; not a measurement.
{"formula": "Mg2GaSn3", "space_group": "P4/mmm", "property": "orbital make-up of the electronic states", "method": {"name": "r²SCAN, with Löwdin's projections of the states", "program": "our DFT code", "known_error": "In our tests on 61 crystals, our DFT code and VASP agreed within 0.05 eV on a centre and 1 point on a share nine times in ten, but another choice of orbitals often changes a share by 10 to 60% of itself, and typically moves a centre by 0.1 eV, or by 0.3 for an early metal's d and 0.7 for a metal's p."}, "notes": ["Our DFT code projects the states on free atoms' orbitals, made orthogonal by Löwdin's method, and our own script averages over energy, so counts and shares are approximate.", "A shell's centre is the mean energy of the middle 80% of its filled states, over all its element's atoms, and its marks are the means around their 10% and 90% points. Its count includes its share of the bonds, so a formally empty shell has one too.", "Energies are from the Fermi level, and states are counted down to −17 eV. A shell may have gaps between its marks, so its centre is a mean and needn't be a level. Weight in a distant band can pull a mark far out, and the centre too.", "Densities of states are of both spins, and are converged to about 5%, except beside narrow peaks and in dips. Those at the Fermi level are averaged over about 0.1 eV, so beside a steep edge they take in its tail.", "The rest of the states lies in shells that aren't named, such as most elements' outer s, or in no orbital, as between the atoms. Most metals' empty p shells aren't projected on, so their neighbours' counts and shares take in part of that weight.", "These states are calculated without spin–orbit coupling, which would split Sn 5p.", "The remaining notes are on the crystal's structure and ground state.", "r²SCAN puts grey tin, the reference for Sn, about 0.1 eV per atom too far below white tin, the metal (against the real difference in Mehl et al., arXiv:2010.07168). So a metal's formation energy can be about 0.1 eV too high for each Sn atom, as our fit to measured intermetallics also finds, with a wide scatter. That changes its energy above the hull only where elemental Sn is a competing phase."], "values": {"filled_shells": {"Ga 4s": {"electrons_per_atom": 1.5, "centre_eV": -5.14, "lower_mark_eV": -9.5, "upper_mark_eV": -1.0}, "Ga 4p": {"electrons_per_atom": 1.9, "centre_eV": -4.16, "lower_mark_eV": -9.3, "upper_mark_eV": -0.7}, "Sn 5s": {"electrons_per_atom": 1.7, "centre_eV": -6.89, "lower_mark_eV": -9.8, "upper_mark_eV": -2.0}, "Sn 5p": {"electrons_per_atom": 2.9, "centre_eV": -3.08, "lower_mark_eV": -7.4, "upper_mark_eV": -0.6}}, "states_at_the_fermi_level_per_eV_per_atom": 0.43, "mean_states_per_eV_per_atom_in_ranges_from_the_fermi_level": {"−1.5 to 0 eV": 0.43, "−0.3 to 0 eV": 0.43, "0 to 0.3 eV": 0.44, "0 to 1.5 eV": 0.47}, "shares_at_the_fermi_level_percent": {"Sn 5p": 58, "Ga 4p": 11, "Sn 5s": 8, "Ga 4s": 6, "the rest": 17}, "states_at_the_fermi_level_per_eV_per_atom_of_its_element": {"Ga 4s": 0.14, "Ga 4p": 0.28, "Sn 5s": 0.074, "Sn 5p": 0.5}}, "structure": {"cell": {"a": 3.822, "c": 9.612}, "sites": [["Mg", "2g", 0, 0, 0.3252], ["Ga", "1a", 0, 0, 0], ["Sn", "1d", 0.5, 0.5, 0.5], ["Sn", "2h", 0.5, 0.5, 0.1599]], "relaxed_in": "r²SCAN", "starting_structure": "a calculated one from the Alexandria database"}, "ground_state": {"method": "r²SCAN", "program": "our DFT code", "energy_above_hull_meV_per_atom": 178, "magnetic_order": "none"}, "notes_on_the_results": {"notes": ["Within 1.5 eV of the Fermi level the density of states, per eV and atom and averaged over about 0.1 eV, is highest (0.51) at +1.40 eV. Within 1.5 eV of the Fermi level it is lowest (0.38) at −1.45 eV."]}, "run_times": {"this_property": ["Our DFT code, r²SCAN single point with density of states (6 atoms, 324 k-points, 2,023-point k-mesh for the density of states): 33 s on 4 vCPUs (Intel Xeon)."]}}